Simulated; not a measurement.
{"series": "Ni(CH2CHCH)(Cp)* → Ni(Cp)* + CH2CHCH* (Cp is cyclopentadienyl, C5H5), on the clean faces of conductors", "what_changes": "the face", "about": "These values are gathered from the members' own records, and the series may have further members that aren't given here. A pair of members is compared in the methods that have both. The methods disagree on it if two put it in opposite orders, each by more than any stated margin, and it's otherwise too close to tell if one is within that margin. Signs are counted likewise. A percentage is null where the mean size is within the margin. Agreement between methods doesn't show that they're right.", "quantities": [{"quantity": "the reaction's energy, in eV", "methods_and_checks": ["Plane-wave PAW DFT. rev-vdW-DF2 made the structures and vibrations, from starts that learned potentials proposed, and r²SCAN+rVV10, optB88-vdW and RPBE are single points on those structures. optB88-vdW is close kin to rev-vdW-DF2, so their agreement shows little, and RPBE has no dispersion, so it binds large fragments too weakly. A star marks what is adsorbed. Each fragment is alone in its cell on a clean face, where a film that grows is crowded and rough. Energies are electronic, with no zero-point energy unless they say so. Against 9 binding energies of H, O and small molecules on Ru, Rh and Ir, derived from measurements, the mean absolute error was 0.33 eV (29% of the mean size) in rev-vdW-DF2, 0.49 (43%) in r²SCAN+rVV10, 0.33 (29%) in optB88-vdW and 0.29 (25%) in RPBE. In rev-vdW-DF2, all of them were too strong. RPBE's error is mostly that of NH₃ and two alkanes, which it binds too weakly or not at all. In rev-vdW-DF2, 7 differences between them of over 0.2 eV (0.61 on average) were 25% off, and 100% had the right sign. So rev-vdW-DF2 missed our pass mark (0.2 eV and 25%, with differences under 50% off and 85% right in sign). Trends between faces are barely tested. No measured case had a halogen, a precursor or a large ligand, or was on Mo or a compound. In all 26 whole reactions that were checked against tabulated enthalpies (of metal halides, carbonyls and RuO₄), all four methods put the way from the gaseous precursor to the film too far uphill, by a mean 1.6 to 1.9 eV a molecule (47% to 57% of the mean size). Their spread doesn't show this error, and how it's shared among the steps is unknown."], "members": [{"member": "Ni(111)", "rev-vdW-DF2": 0.08, "r²SCAN+rVV10": 0.16, "optB88-vdW": 0.08, "RPBE": -0.09}, {"member": "NiAl(100)", "rev-vdW-DF2": -0.89, "r²SCAN+rVV10": -0.88, "optB88-vdW": -0.91, "RPBE": -1.28}, {"member": "NiAl(110)", "rev-vdW-DF2": -0.26, "r²SCAN+rVV10": -0.28, "optB88-vdW": -0.33, "RPBE": -0.27}, {"member": "NiSi(010)", "note": "Ni(CH2CHCH)(Cp)* has a ring that lies on the slab, and holds its Ni by only one carbon, so it's well on the way to splitting.", "rev-vdW-DF2": -0.84, "r²SCAN+rVV10": -0.94, "optB88-vdW": -0.82, "RPBE": -0.96}, {"member": "NiSi(111)", "rev-vdW-DF2": -0.68, "r²SCAN+rVV10": -0.81, "optB88-vdW": -0.64, "RPBE": -0.97}, {"member": "NiSi₂(111)", "rev-vdW-DF2": -0.59, "r²SCAN+rVV10": -0.61, "optB88-vdW": -0.55, "RPBE": -0.72}, {"member": "Ni₂Al₃(10-11)", "rev-vdW-DF2": -1.03, "r²SCAN+rVV10": -1.22, "optB88-vdW": -0.98, "RPBE": -1.18}, {"member": "δ-Ni₂Si(100)", "note": "Ni(CH2CHCH)(Cp)* has a ring that lies on the slab, and holds its Ni by only one carbon, so it's well on the way to splitting.", "rev-vdW-DF2": 0.05, "r²SCAN+rVV10": 0.09, "optB88-vdW": -0.05, "RPBE": -0.13}], "agreement": {"margin": 0.05, "all methods but RPBE": {"on_each_member's_sign": {"agree": 7, "disagree": 0, "too_close_to_tell": 1}, "on_each_pair's_order": {"agree": 26, "disagree": 1, "too_close_to_tell": 1}}, "all methods": {"on_each_member's_sign": {"agree": 6, "disagree": 2}, "on_each_pair's_order": {"agree": 24, "disagree": 2, "too_close_to_tell": 2}}, "r²SCAN+rVV10 against rev-vdW-DF2": {"on_each_member's_sign": {"agree": 7, "disagree": 0, "too_close_to_tell": 1}, "on_each_pair's_order": {"agree": 26, "disagree": 0, "too_close_to_tell": 2}, "mean_difference": -0.0412, "mean_absolute_difference_as_percent_of_the_mean_size": 13.3, "mean_absolute_difference_in_changes_between_members_as_percent_of_their_mean_size": 21.5}, "optB88-vdW against rev-vdW-DF2": {"on_each_member's_sign": {"agree": 7, "disagree": 0, "too_close_to_tell": 1}, "on_each_pair's_order": {"agree": 26, "disagree": 0, "too_close_to_tell": 2}, "mean_difference": -0.005, "mean_absolute_difference_as_percent_of_the_mean_size": 7.7, "mean_absolute_difference_in_changes_between_members_as_percent_of_their_mean_size": 12.6}, "RPBE against rev-vdW-DF2": {"on_each_member's_sign": {"agree": 6, "disagree": 1, "too_close_to_tell": 1}, "on_each_pair's_order": {"agree": 24, "disagree": 1, "too_close_to_tell": 3}, "mean_difference": -0.18, "mean_absolute_difference_as_percent_of_the_mean_size": 32.6, "mean_absolute_difference_in_changes_between_members_as_percent_of_their_mean_size": 25.7}}}, {"quantity": "the barrier, as the rise from the reactants to the highest of them, the top and the products, in eV", "methods_and_checks": ["Plane-wave PAW DFT. rev-vdW-DF2 made the structures and vibrations, from starts that learned potentials proposed, and r²SCAN+rVV10, optB88-vdW and RPBE are single points on those structures. optB88-vdW is close kin to rev-vdW-DF2, so their agreement shows little, and RPBE has no dispersion, so it binds large fragments too weakly. A star marks what is adsorbed. Each fragment is alone in its cell on a clean face, where a film that grows is crowded and rough. Energies are electronic, with no zero-point energy unless they say so. Against 15 barriers of small molecules on Ru, Rh, Ir and NiAl, derived from measurements (three are those of functionals that match molecular beams, one of them RPBE), the mean absolute error was 0.41 eV (46% of the mean size) in rev-vdW-DF2, 0.50 (55%) in r²SCAN+rVV10, 0.35 (39%) in optB88-vdW and 0.16 (18%) in RPBE. On average rev-vdW-DF2 put the 7 from the gas 0.56 eV (77%) too low, the 5 splittings on the surface 0.29 eV (31%) too low and the 3 recombinations 0.28 eV (22%) too high. In rev-vdW-DF2, 29 differences between them of over 0.2 eV (0.87 on average) were 58% off, and 86% had the right sign. So rev-vdW-DF2 missed our pass mark (0.2 eV and 25%, with differences under 50% off and 85% right in sign). RPBE met it. Trends between faces are barely tested. No measured case had a halogen, a precursor or a large ligand, or was on Mo or a silicide. In all 26 whole reactions that were checked against tabulated enthalpies (of metal halides, carbonyls and RuO₄), all four methods put the way from the gaseous precursor to the film too far uphill, by a mean 1.6 to 1.9 eV a molecule (47% to 57% of the mean size). Their spread doesn't show this error, and how it's shared among the steps is unknown."], "members": [{"member": "Ni(111)", "rev-vdW-DF2": 0.21, "r²SCAN+rVV10": 0.18, "optB88-vdW": 0.19, "RPBE": 0.19}, {"member": "NiAl(100)", "note": "The Ni–C distance is already 2.50 Å in the minimum before this saddle, which is past what counts as a bond. ", "r²SCAN+rVV10": 0.24, "optB88-vdW": 0.17, "RPBE": 0.22}, {"member": "NiAl(110)", "rev-vdW-DF2": 0.07, "r²SCAN+rVV10": 0.13, "optB88-vdW": 0.02, "RPBE": 0.13}, {"member": "NiSi(010)", "note": "Ni(CH2CHCH)(Cp)* has a ring that lies on the slab, and holds its Ni by only one carbon, so it's well on the way to splitting.", "rev-vdW-DF2": 0.61, "r²SCAN+rVV10": 0.71, "optB88-vdW": 0.59, "RPBE": 0.51}, {"member": "NiSi(111)", "rev-vdW-DF2": 0.5, "r²SCAN+rVV10": 0.52, "optB88-vdW": 0.44, "RPBE": 0.26}, {"member": "NiSi₂(111)", "rev-vdW-DF2": 0.17, "r²SCAN+rVV10": 0.22, "optB88-vdW": 0.2, "RPBE": 0.2}, {"member": "Ni₂Al₃(10-11)", "rev-vdW-DF2": 0.13, "r²SCAN+rVV10": 0.13, "optB88-vdW": 0.11, "RPBE": 0.15}, {"member": "δ-Ni₂Si(100)", "note": "Ni(CH2CHCH)(Cp)* has a ring that lies on the slab, and holds its Ni by only one carbon, so it's well on the way to splitting.", "rev-vdW-DF2": 0.38, "r²SCAN+rVV10": 0.4, "optB88-vdW": 0.37, "RPBE": 0.35}]}]}